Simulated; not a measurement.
{"film": "amorphous In–Ga–Zn oxide (In:Ga:Zn = 3:1:1)", "defect": "one H in an oxygen vacancy", "method": "Plane-wave PAW DFT in VASP 6.6.1, with the potentials In_d, Ga_d_GW, Zn, O and H, at 450 eV, in a periodic amorphous cell of about 72 metal atoms, made self-consistent at the one k-point (¼, ¼, ¼). Each run begins with a rough one in PBEsol, which in a charged cell gives a BRMIX warning, as it starts from neutral atoms. Every run is a single point at a structure that r²SCAN relaxed in our DFT code, in a cell that a learned potential had quenched. A defect's structure is a minimum from a search about one site. It needn't be the lowest there, nor its charge the stable one. The cell has one defect for about 100 O, and a uniform background cancels any charge. Its O are matched to the perfect film's by the least movement, which also names any vacant site, and a distance from the defect is from the nearest of that site and its H. r²SCAN and LAK are meta-GGAs, and HSE06 is a screened hybrid. A shift is a core electron's binding energy, as XPS sees it, less its element's mean in the perfect cell. An initial-state shift has no hole, and is that of the depth of r²SCAN's 1s level, for the metals too. A shift with the hole comes from the cost in total energy of taking an electron from one atom's O 1s, In 3d, Ga 2p or Zn 2p shell and out of the cell, while the valence electrons relax, without spin, and the atoms and the other core electrons are held. That cost less the 1s level's depth is set against its mean over eight O, or two atoms of that metal, drawn at random from the perfect cell, and the difference is added to the initial-state shift. A defect's cell is aligned with the perfect one on the levels of the half of the atoms that lie furthest from the defect. The atoms described are any hydroxyl's O, the nearest metal to any H on metal and, where electrons are trapped, the nearby metal or pair of metals whose spheres gain most s electrons in r²SCAN. Beside an H, those must also match the metals that hold the electrons in our DFT code. If that leaves no O or no metal, the most changed one is added, which is that within 4 Å whose 1s level the defect moves most, up or down. In, Ga and Zn count as bonded to O within 2.65, 2.35 and 2.5 Å, and to H within 2.45, 2.2 and 2.25, and H to O within 1.3.", "film's_making": "The film is modelled by 8 cubic, periodic and stoichiometric cells of 168 atoms, with no surface and no hydrogen of their own. A learned potential cooled each from a melt, at 10 K/ps from 1,900 to 700 K, at no pressure. r²SCAN relaxed the cells to zero pressure, though a cube keeps a shear stress of about 1 GPa, and aged them: it put a vacancy (neutral, and +2) or a proton at each O, or a hydride beside each metal atom, relaxed, undid that and relaxed again, and kept any form that was over 0.04 eV lower with no O–O or metal–metal bond. A wider search can still find lower ones. A sputtered or ALD film isn't made so, and its structure may differ.", "known_errors": "An initial-state shift can have the wrong sign beside a defect: in our first 450 or so defects, r²SCAN's hole added 0.4 to 1.0 eV at a hydroxyl, and took 0.3 to 1.0 eV from a metal with trapped electrons, 0.2 ± 0.1 from a hydride's metal and 0.1 ± 0.2 from an O beside a vacancy. Beside a charged defect that was alone, with no free carriers, the shifts would be roughly 0.2 eV higher for each positive charge and lower for each negative one, which can be 100% of them, and that isn't added. The few drawn atoms leave the zero of the shifts with a hole unsure by about 0.04 eV, or 8% of a shift of 0.5 eV. In five defects' cells, a cutoff of 600 eV or four k-points moved r²SCAN's shifts by at most 0.01 eV, or 2% of their mean size. Between gases, such shifts were within about 5% of those of PySCF with all electrons, though each metal had only two or three gases. No larger cell was tried, and no second code has repeated a film.", "lab_check": "Against hydroxyls' measured O 1s shifts in eight crystalline hydroxides and oxyhydroxides, r²SCAN's were 14% (0.16 eV) off on average, mostly too small, which passes our bar of 25%. LAK's and HSE06's were 12% off. In amorphous InGaZnO₄, ZnGa₂O₄ and ZnAl₂O₄, seven separations of O 1s from a metal's line, less the same in that metal's own oxide, were 92% (0.23 eV) off in r²SCAN, which misses that bar, though the sources themselves scatter by 0.1 to 0.3 eV. The shifts of metal–metal bonds in GaSe and InSe had the right sign and were 33% too small, but are too few for a test. No shift at a vacancy or a hydride was checked.", "series": "XPS shifts: single H atoms in oxygen vacancies in amorphous In–Ga–Zn oxide (In:Ga:Zn = 3:1:1)", "cell": {"name": "cell 6, site 71, from a later search", "atoms_with_no_defect": "In42 Ga14 Zn14 O98", "side_Å": 13.04, "film's_density_g/cm³": 6.27}, "charge": "−1", "hydrogen_is": "H on metal", "metals_about_the_vacant_site_in_the_perfect_film": "In2GaZn", "atoms_within_4_Å_of_the_defect_or_described_below,_by_their_numbers_in_this_cell,_xyz_in_Å": "the vacant site: -1.21 0.22 0.03; H 167: 0.00 0.00 0.00; Zn 63: -0.52 -1.41 -0.99; In 0: 0.68 1.77 0.36; Ga 42: -3.20 0.44 -0.64; O 72: -2.08 -0.14 -2.01; In 27: -2.58 -0.65 1.62; O 94: 0.55 -0.34 -2.51; O 120: -2.04 -2.35 0.13; O 140: -0.28 1.57 2.19; O 146: 2.32 -0.41 1.50; O 110: -0.38 2.67 -1.20; In 23: 0.76 -0.18 2.81; O 144: 0.77 -2.84 -0.06; O 139: -0.81 -1.53 2.46; O 99: 2.46 1.74 -0.69; In 21: -0.79 1.31 -2.91; O 100: -3.40 2.21 -1.40; In 32: 2.45 0.57 -2.44; O 133: -3.36 0.99 2.82; Zn 69: -2.00 2.21 2.97; In 41: 2.82 -2.31 0.68; In 24: -2.22 3.74 -0.57; O 119: 3.42 -1.04 -1.04; O 74: -2.64 3.41 1.49; O 112: -4.95 -0.06 -0.78; In 5: 3.76 0.69 0.47; O 124: -1.01 -2.61 -2.81; Zn 61: -2.69 -1.58 -3.20; In 6: -0.72 -3.76 1.16", "about_this_form": ["In r²SCAN this form's highest filled level lies over the conduction edge or within 0.3 eV of it, so in a larger cell the band may take its electrons.", "Its H is bonded as at charge +1, and metals nearby trap the two further electrons. Except in Ga-rich films with no In, such forms nearly always lie over their site's form at +1 in HSE06, even with the Fermi level at the conduction edge."], "atoms": [{"line": "O 1s of atom 112", "is": "the most changed O within 4 Å", "neighbours_(and_how_many_O_each_metal_has)": "Ga at 1.80 Å (4 O), Ga at 1.82 Å (3 O)", "from_the_defect_Å": 3.84, "in_the_perfect_film": "Ga at 1.82 Å (4 O), Ga at 1.89 Å (4 O), In at 2.30 Å (6 O)", "moved_from_there_Å": 1.21, "initial-state_shift_in_r²SCAN_eV": -0.88, "of_which_the_change_from_the_perfect_film_eV": -0.72, "shift_with_the_hole_eV": {"r²SCAN": -0.89, "LAK": -0.91, "HSE06": -0.95}}, {"line": "Zn 2p of atom 63", "is": "the nearest metal to an H on metal", "neighbours": "O at 2.11, 2.14, 2.15, 2.23 and 2.26 Å; H at 1.80 Å; nearest metal Zn at 3.10 Å", "from_the_defect_Å": 1.8, "in_the_perfect_film": "O at 2.03, 2.06, 2.09, 2.12 and 2.22 Å; nearest metal In at 3.07 Å", "moved_from_there_Å": 0.11, "initial-state_shift_in_r²SCAN_eV": 0.13, "of_which_the_change_from_the_perfect_film_eV": 0.08, "shift_with_the_hole_eV": {"r²SCAN": 0.0, "LAK": 0.01, "HSE06": -0.05}}, {"line": "In 3d of atom 27", "is": "a metal with a share of the trapped electrons", "neighbours": "O at 2.14, 2.15, 2.18 and 2.32 Å; nearest metal Ga at 2.59 Å", "from_the_defect_Å": 2.27, "in_the_perfect_film": "O at 2.07, 2.13, 2.14, 2.17, 2.30 and 2.34 Å; nearest metal Ga at 2.86 Å", "moved_from_there_Å": 0.18, "s_electrons_gained_in_r²SCAN": 0.15, "initial-state_shift_in_r²SCAN_eV": -0.07, "of_which_the_change_from_the_perfect_film_eV": 0.23, "shift_with_the_hole_eV": {"r²SCAN": -0.57, "LAK": -0.62, "HSE06": -0.66}}, {"line": "Ga 2p of atom 42", "is": "a metal with a share of the trapped electrons", "neighbours": "O at 1.82, 1.87 and 1.94 Å; nearest metal In at 2.59 Å", "from_the_defect_Å": 2.11, "in_the_perfect_film": "O at 1.82, 1.83, 1.85 and 1.86 Å; nearest metal In at 2.86 Å", "moved_from_there_Å": 0.48, "s_electrons_gained_in_r²SCAN": 0.08, "initial-state_shift_in_r²SCAN_eV": -0.32, "of_which_the_change_from_the_perfect_film_eV": -0.06, "shift_with_the_hole_eV": {"r²SCAN": -0.92, "LAK": -0.98, "HSE06": -1.0}}], "other_atoms_within_4_Å": {"columns": "the atom (and its neighbours), its distance from the defect in Å, its initial-state shift in r²SCAN, and the change in that from the perfect film, in eV", "rows": ["In 0 (4 O and 1 H, was 5 O) 1.93 0.02 -0.22", "O 72 (InGaZn2, was InGaZn) 2.25 -0.14 0.03", "O 94 (In3Zn) 2.59 -0.11 -0.22", "O 120 (In3Zn) 2.70 -0.07 -0.13", "O 140 (In3Zn) 2.71 -0.09 0.02", "O 146 (In3) 2.79 -0.28 -0.14", "O 110 (In4) 2.86 0.43 -0.08", "In 23 (5 O) 2.91 -0.11 -0.06", "O 144 (In3Zn) 2.95 -0.18 -0.14", "O 139 (In4) 3.00 0.12 0.01", "O 99 (In3) 3.09 -0.19 0.01", "In 21 (5 O) 3.17 0.21 -0.25", "O 100 (InGa2) 3.28 0.39 0.36", "In 32 (6 O) 3.51 -0.25 -0.09", "O 133 (In2Zn) 3.60 -0.71 -0.12", "Zn 69 (4 O) 3.63 -0.40 0.10", "In 41 (6 O) 3.71 -0.32 -0.10", "In 24 (6 O) 3.71 -0.06 0.13", "O 119 (In4) 3.72 -0.37 -0.04", "O 74 (In2Zn2) 3.79 0.04 -0.03", "In 5 (5 O) 3.85 -0.02 -0.23", "O 124 (InGaZn2) 3.97 -0.14 -0.19", "Zn 61 (4 O) 3.98 0.01 0.08", "In 6 (6 O) 4.00 0.05 -0.09"]}, "initial-state_shifts_in_r²SCAN_of_the_cell's_97_O": {"mean_change_from_the_perfect_film_of_the_15_within_4_Å_eV": -0.09, "greatest_eV": {"here": 0.79, "at_the_same_sites_in_the_perfect_film": 0.77}, "number_over_+0.8_eV": {"here": 0, "at_the_same_sites_in_the_perfect_film": 0}}, "rough_addition_to_the_shifts_beside_the_defect_if_it_were_alone,_with_no_background_or_free_carriers,_as_a_point_charge_in_the_film's_calculated_static_permittivity_eV": -0.19, "mean_seconds_for_one_hole_on_16_vCPUs,_with_the_last_two_starting_from_r²SCAN's_orbitals": {"the start in PBEsol": 292, "r²SCAN": 415, "LAK": 499, "HSE06": 2524}, "run_times": ["r²SCAN ground state, with core levels and field gradients, in VASP, 2 runs (168 atoms): 578 to 889 s each on 16 vCPUs (AMD EPYC, Intel Xeon).", "single points with a core hole in r²SCAN, then LAK, then HSE06, in VASP, 4 runs (168 atoms): 2,880 to 4,399 s each on 16 vCPUs (AMD EPYC, Intel Xeon).", "LAK ground state, with core levels and field gradients, in VASP (168 atoms): 697 s on 16 vCPUs (AMD EPYC).", "HSE06 ground state, with core levels and field gradients, in VASP (168 atoms): 2,941 s on 16 vCPUs (AMD EPYC)."]}